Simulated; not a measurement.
{"property": "capture of carriers at a defect's level", "host": "Hf₀.₅Zr₀.₅O₂ in hafnia's polar orthorhombic form, with Hf and Zr in alternate (001) planes", "formula": "HfZrO4", "space_group": "Pc", "defect": "Sr on a site of Hf next to Ta on a site of Hf", "symbol": "Sr_Hf–Ta_Hf", "level": "(-2/-3)", "series": ["Capture at the levels of Sr_Hf–Ta_Hf in Hf₀.₅Zr₀.₅O₂ in hafnia's polar orthorhombic form, with Hf and Zr in alternate (001) planes", "Capture at the (-2/-3) level of Sr_Hf in Hf₀.₅Zr₀.₅O₂ in hafnia's polar orthorhombic form, with Hf and Zr in alternate (001) planes, alone and with a neighbouring defect", "Capture at the (-2/-3) level of Ta_Hf in Hf₀.₅Zr₀.₅O₂ in hafnia's polar orthorhombic form, with Hf and Zr in alternate (001) planes, alone and with a neighbouring defect"], "method": "Every value is calculated by DFT, and not measured, in our plane-wave PAW DFT code. Each is under its method's name: the screened hybrid HSE06; DD-r²SCAN, which is r²SCAN with a share of 1/ε∞ = 0.205 of unscreened exact exchange; the middle-range hybrid HISS; or plain r²SCAN, whose gap is too narrow. The cell has 144 sites, on r²SCAN's lattice, with one mean-value k-point and smooth cutoffs centred on 510 eV (HSE06 and HISS) and 540 eV (DD-r²SCAN and r²SCAN). Each charge's start came from a search of many sites, shapes and spins in r²SCAN and HSE06, on an earlier build. HSE06 relaxed those starts. To find two states that a downhill path joins, one charge's structure is then given the other charge and relaxed. Each method relaxed both states at those spins, and followed each along the line through the minima, with closed shells kept unpolarised. Lower electronic states were searched for at both minima's structures, and not at the other points. The points take a looser SCF tolerance than the default, which moved a test's energy by under 0.2 meV. Where the carrier leaves its orbital on the defect, the difference of the two curves is extended as a straight line. Levels have Kumagai and Oba's correction (Phys. Rev. B 89, 195205), and count from that method's own band edges. The ions beyond the cell are added, as a second vibration that a point charge displaces, to the relaxation energies, Huang–Rhys factors, light, barriers and cross-sections. Cross-sections follow Alkauskas, Yan and Van de Walle (Phys. Rev. B 90, 075202), on each method's anharmonic curves. All take HSE06's electron–phonon coupling with the bands within 26 meV of the edge, uncorrected for the cell's charge, and a point charge's Sommerfeld factor at HSE06's harmonic mean mass. That analysis is by our own code. There is no spin–orbit coupling, dispersion term, vibrational entropy or narrowing of the gap by vibrations.", "lab_check": {"result": "This kind missed most of the marks that were set before it was compared with measurements. Only its levels passed. The figures are HSE06's, mostly for Si, Ge and GaN, and no gate oxide or silicon nitride was checked.", "levels": "Passed in HSE06 and DD-r²SCAN, and missed in the other two. 55 of 57 were found, and missed by 0.13 eV on average (10% of the gap), and by up to 0.67. DD-r²SCAN's missed by 0.13, HISS's by 0.18 and r²SCAN's by 0.28. Differences within a host missed by 0.14 eV, which is 90% of their mean size, though those over 0.2 eV had the right sign in 93% of pairs. The only three in oxides (Ga₂O₃ and ZnO) were all about 0.4 eV too shallow (34 to 71% of their depth). HSE06's gaps of GaN and AlN are 8% too narrow, and the other hybrids' 5 to 16% too wide. Oxides' gaps may be further off.", "relaxation_energies": "Missed. 20 were too large by 0.17 eV on average (53% of the measured mean), as an offset and not a factor, and the other hybrids' were larger still. In GaN about 0.07 eV of that comes from how the measured ones are defined. Changes within a host were good to 28%, and those over 0.1 eV had the right sign in 96% of pairs. Ten phonon energies were 37% too low, largely as they leave out the ions beyond the cell.", "light": "Missed. All 16 energies were too low, by 0.45 eV on average (17%; DD-r²SCAN's missed by 12% and HISS's by 11%) and by up to 1.3 in ZnO, though changes over 0.2 eV within a host all had the right sign. Ten widths in GaN were within 11% on average, but their order was unreliable.", "cross_sections": "Missed badly. 30 of 44 got a value. The 16 that release under three times their relaxation energy were off by a median factor of 10, and by up to 10⁵. The other 14 were off by a median factor of about 6,000, and by up to 10¹⁰ or more, nearly all too low, as were all 7 at attractive centres.", "barriers": "Missed. The cross-sections' own had a value for only 11, which missed by 0.02 eV on average, or as much as their size. Of the 16 classical barriers on the curves, 8 were under 0.1 eV, and the rest were 0.12 to 2.3 eV. So a high barrier or a small cross-section here doesn't show that the real capture is slow."}, "known_error": "A random sample, of 69 levels of 25 defects, was repeated in HSE06 in a cell about twice as large, at one k-point. In gaps over 2 eV the levels moved by 0.3% of the gap on average, the relaxation energies by 1.5% of their mean and the barriers by 5% of theirs. In narrower gaps those were 1.3%, 7% and 27%, the last mostly in a few cases. Cross-sections typically moved under twofold, but at worst by over 10⁵ (in Ge). By the later, fuller set of those repeats, about one in nine distances between the minima, and one in seven Huang–Rhys factors, moved by 10% or more. Searching 26 crossings in all coordinates changed their barriers by about 20% of their mean, and lowered 5 by over 0.1 eV. In a small cell, VASP's HSE06 repeated 172 sums of the two relaxation energies to 0.3% of their mean in the wider gaps, and to 0.5% in the narrower. In one more it ended in another electronic state, and was 55% higher. A barrier that rests on an extended curve is rough. Searching 61 defects again, with three times the random moves, found a lower state at 7 of their 183 stable charges (4%).", "definitions": "Q is the mass-weighted distance along the straight line from the higher charge's minimum (x = 0) to the lower's (x = 1). A charge's relaxation energy is its energy at the other's structure above its own minimum. Its phonon energy is from the cell's curvature along Q about that minimum, and its Huang–Rhys factor counts the phonons in its relaxation. A barrier on the curves is the least classical energy at which the two states meet, with the carrier at its band's edge. Tunnelling or a crossing off the line can make a real activation energy far lower, and a repulsive centre's field adds to it. Marcus's is (released − λ)²/4λ, for the mean relaxation energy λ, where the two are within twofold. A capture is inverted if it releases more than the final charge's relaxation energy. Light's energies are vertical ones, between the level and that band's edge. They're given where they lie in the gap and both charges keep the carrier on the defect, and don't show that it glows. A width is at half height, for a Gaussian. It takes one vibration along the line for all those in the cell, and so is narrower than they would give wherever soft and stiff ones both take part. A cross-section is for direct capture by many phonons alone, into one final structure, and is the coefficient over √(3kT/m), with the density-of-states mass. It leaves out capture through excited or hydrogen-like states, other vibrations, Auger capture and light, so a real one can be far larger. The carrier is taken to be in its band, though many oxides trap holes by themselves. A host's atom between the sites, with an empty site beside it, has sometimes just swung aside by about 1 Å, with its bonds whole. A small v is a vacancy.", "notes_with_values_in_HSE06_unless_they_name_another_method": ["In this host HSE06 traps a hole with no defect, about 0.35 eV from its band's edge. So a defect binds one only by as much as its level is deeper than that.", "Some of these results are doubtful; see the notes after them."], "band_gap_eV": {"HSE06": 5.62, "DD-r²SCAN": 6.33, "HISS": 6.49, "r²SCAN": 4.47}, "level_above_valence_band_eV": {"HSE06": 5.29, "DD-r²SCAN": 5.75, "HISS": 6.15, "r²SCAN": 4.42}, "distance_between_the_minima_u½Å": {"HSE06": 6.48, "DD-r²SCAN": 6.67, "HISS": 6.51, "r²SCAN": 6.23}, "longest_move_of_an_atom_Å": {"HSE06": 0.71, "DD-r²SCAN": 0.73, "HISS": 0.68, "r²SCAN": 0.74}, "part_of_each_relaxation_energy_from_ions_beyond_the_cell_eV": 0.29, "states": [{"charge": -2, "net_spin_μB": 1, "structure_in_HSE06": "One Sr lies on a 7-fold site of Hf, with 8 O at 2.27 to 3.06 Å. One Ta lies on a 7-fold site of Hf, with 7 O at 1.97 to 2.21 Å. Those two atoms are 3.70 Å apart.", "relaxation_energy_eV": {"HSE06": 1.27, "DD-r²SCAN": 1.36, "HISS": 1.52, "r²SCAN": 1.06}, "phonon_energy_meV": {"HSE06": 24, "DD-r²SCAN": 25, "HISS": 25, "r²SCAN": 23}, "Huang_Rhys_factor": {"HSE06": 44.0, "DD-r²SCAN": 46.0, "HISS": 53.0, "r²SCAN": 37.0}}, {"charge": -3, "net_spin_μB": 0, "structure_in_HSE06": "One Sr lies on a 7-fold site of Hf, with 8 O at 2.33 to 3.13 Å. One Ta lies on a 7-fold site of Hf, with 7 O at 1.98 to 2.64 Å. Those two atoms are 3.43 Å apart. Of the host's other atoms, these have drawn together: O–Zr from 3.23 to 2.31 Å.", "relaxation_energy_eV": {"HSE06": 1.16, "DD-r²SCAN": 1.26, "HISS": 1.28, "r²SCAN": 0.85}, "phonon_energy_meV": {"HSE06": 29, "DD-r²SCAN": 29, "HISS": 29, "r²SCAN": 28}, "Huang_Rhys_factor": {"HSE06": 34.0, "DD-r²SCAN": 37.0, "HISS": 37.0, "r²SCAN": 23.0}}], "electron_capture": {"reaction": "Sr_Hf–Ta_Hf(-2) + e⁻ → Sr_Hf–Ta_Hf(-3)", "centre": "repulsive", "energy_released_eV": {"HSE06": 0.33, "DD-r²SCAN": 0.58, "HISS": 0.34, "r²SCAN": 0.05}, "Marcus's_barrier_eV": {"HSE06": 0.16, "DD-r²SCAN": 0.1, "HISS": 0.2, "r²SCAN": 0.21}, "absorbed_light_that_frees_the_carrier_eV": {"HSE06": 1.61, "DD-r²SCAN": 1.94, "HISS": 1.86, "r²SCAN": 1.11}, "direct_multiphonon_cross_section_at_300_K_cm²": {"HSE06": 4.1e-24, "DD-r²SCAN": 2.4e-23, "HISS": "under 1e-24", "r²SCAN": 2.2e-24}, "in_HSE06": {"coupling_eV_per_u½Å": 0.0091, "coupling_taken_at": "Sr_Hf–Ta_Hf(-3)", "Sommerfeld_factor_at_300_K": 0.0004, "coefficient_at_300_K_cm³_per_s": 3.5e-17, "cross_section_cm²": {"150 K": "under 1e-24", "450 K": 6.7e-22}}}, "hole_capture": {"reaction": "Sr_Hf–Ta_Hf(-3) + h⁺ → Sr_Hf–Ta_Hf(-2)", "centre": "attractive", "energy_released_eV": {"HSE06": 5.29, "DD-r²SCAN": 5.75, "HISS": 6.15, "r²SCAN": 4.42}, "barrier_on_the_curves_eV": {"HSE06": "over 2.5", "DD-r²SCAN": "over 2.5", "HISS": "over 2.5", "r²SCAN": "over 2.5"}, "Marcus's_barrier_eV": {"HSE06": "over 2.5", "DD-r²SCAN": "over 2.5", "HISS": "over 2.5", "r²SCAN": "over 2.5"}, "emitted_light_eV": {"HSE06": 4.01, "DD-r²SCAN": 4.39, "HISS": 4.63, "r²SCAN": 3.36}, "its_width_at_0_K_eV": {"HSE06": 0.44, "DD-r²SCAN": 0.45, "HISS": 0.46, "r²SCAN": 0.43}, "doubts_on_the_cross_section": "In HSE06 the capture releases over three times its relaxation energy, where one vibration gives far too little, and other routes usually take over. An attractive centre often captures much faster through its hydrogen-like states.", "direct_multiphonon_cross_section_at_300_K_cm²": {"HSE06": "under 1e-24", "DD-r²SCAN": "under 1e-24", "HISS": "under 1e-24", "r²SCAN": "under 1e-24"}, "in_HSE06": {"coupling_eV_per_u½Å": 0.011, "coupling_taken_at": "Sr_Hf–Ta_Hf(-3)", "Sommerfeld_factor_at_300_K": 27.0}}, "agreement_between_methods": {"the_level_lies": {"in the gap's upper half": "HSE06, DD-r²SCAN, HISS and r²SCAN"}, "the_lower_barrier_on_the_curves_is": {"the electron's": "HSE06, DD-r²SCAN, HISS and r²SCAN"}, "the_electron's_capture_is": {"not inverted": "HSE06, DD-r²SCAN, HISS and r²SCAN"}, "the_hole's_capture_is": {"inverted": "HSE06, DD-r²SCAN, HISS and r²SCAN"}, "range_of_λ_among_the_hybrids_as_percent_of_its_mean": 14}, "atoms_in_HSE06": {"orbital_that_takes_the_carrier": "By Löwdin's projections at x = 0.5 and one k-point, which can make like atoms differ, it has 47% on Ta1 (mostly d) and 16% on Zr2 (mostly d), and 4% on the half of the atoms that is furthest from the defect.", "bonds_and_near_distances_that_change_most_Å_from_-2_to_-3": ["O1–Zr4 3.270 → 2.309", "O7–Ta1 2.210 → 2.640", "Zr4–O14 2.135 → 2.352", "Zr3–O6 2.262 → 2.105", "O13–Zr4 2.310 → 2.466", "O3–Ta1 2.121 → 1.975"], "columns": "atom | place at x = 0, in Å from the defect's middle | move to x = 1, in Å | moments at x = 0 and 1, in μB | Bader charges likewise", "nearest_atoms": ["Sr1 | 1.27 1.35 0.03 | 0.01 -0.07 0.02 | 0.01 0.00 | 1.59 1.57", "Ta1 | -1.27 -1.35 -0.03 | 0.23 0.09 0.15 | 0.70 0.00 | 2.68 2.36", "O1 | 0.35 -0.55 -0.82 | -0.39 0.41 -0.43 | 0.02 0.00 | -1.33 -1.36", "O2 | -2.21 0.34 -0.73 | -0.02 0.01 0.20 | 0.02 0.00 | -1.38 -1.35", "O3 | -0.74 -0.25 1.71 | -0.07 -0.01 0.10 | 0.01 0.00 | -1.36 -1.36", "O4 | -2.69 -2.24 1.29 | 0.03 0.01 -0.06 | 0.02 0.00 | -1.39 -1.38", "O5 | -0.25 -2.80 -1.28 | 0.00 0.16 0.04 | 0.02 0.00 | -1.37 -1.40", "O6 | -0.08 -2.65 1.24 | -0.10 -0.18 0.08 | 0.01 0.00 | -1.39 -1.39", "O7 | -2.86 -2.26 -1.25 | -0.08 -0.09 -0.09 | 0.02 0.00 | -1.38 -1.37", "O8 | -0.19 2.54 1.38 | -0.01 -0.02 -0.01 | 0.00 0.00 | -1.37 -1.38", "O9 | 3.21 0.29 -0.88 | -0.02 -0.01 -0.02 | 0.00 0.00 | -1.36 -1.37", "O10 | 1.92 0.40 2.15 | 0.00 0.01 0.02 | 0.00 0.00 | -1.34 -1.36", "O11 | 2.54 2.92 -1.36 | -0.01 -0.03 0.01 | 0.00 0.00 | -1.39 -1.39", "O12 | -0.38 2.54 -1.35 | 0.00 0.04 0.01 | 0.00 0.00 | -1.38 -1.36", "Zr1 | 0.99 -1.30 -2.57 | -0.02 0.02 -0.07 | 0.03 0.00 | 2.71 2.72", "Zr2 | 0.99 -1.28 2.56 | -0.03 -0.03 -0.09 | 0.01 0.00 | 2.71 2.49", "Zr3 | -1.64 -3.64 2.55 | -0.03 -0.01 0.01 | 0.01 0.00 | 2.73 2.72", "Zr4 | -1.63 1.40 -2.53 | 0.10 -0.19 0.16 | 0.01 0.00 | 2.73 2.73", "O13 | -0.01 2.42 -3.83 | 0.05 0.02 0.01 | 0.00 0.00 | -1.39 -1.38", "O14 | -2.66 2.78 -3.80 | 0.02 -0.04 0.02 | 0.00 0.00 | -1.39 -1.40"]}, "curves_in_HSE06": {"columns": "x | Q in u½Å | the cell's energy in eV above its own minimum, of Sr_Hf–Ta_Hf(-2) | of Sr_Hf–Ta_Hf(-3). Brackets mark a point that the curve leaves out, as one charge's electrons are changing their state there or before it, and a dash one that wasn't obtained.", "points": ["-0.75 | -4.85 | 2.621 | (3.412)", "-0.57 | -3.70 | 1.419 | (2.245)", "-0.39 | -2.54 | 0.618 | 1.469", "-0.26 | -1.67 | 0.250 | 1.115", "0.00 | 0.00 | 0.000 | 0.869", "0.17 | 1.08 | 0.068 | 0.853", "0.33 | 2.16 | 0.200 | 0.755", "0.50 | 3.24 | 0.326 | 0.553", "0.67 | 4.32 | 0.453 | 0.309", "0.83 | 5.40 | 0.648 | 0.094", "1.00 | 6.48 | 0.988 | 0.000", "1.21 | 7.86 | 1.780 | 0.231", "1.33 | 8.64 | 2.497 | 0.639", "1.47 | 9.50 | 3.648 | 1.453", "1.59 | 10.29 | 5.164 | 2.669"]}, "host_crystal": {"primitive_cell_Å": ["0.0000 5.0511 0.0000", "-0.0077 0.0000 5.0781", "5.2654 0.0000 -0.0080"], "supercell_matrix": [[-2, 1, -1], [1, -2, -1], [-1, -2, 1]], "nearest_image_Å": 12.5, "means_over_directions_in_r²SCAN": {"optical_permittivity": 4.88, "static_permittivity": 23.6, "mean_longitudinal_optical_phonon_meV": 83}, "masses_of_one_band_and_valley_in_HSE06": {"electron": {"density_of_states": 1.8, "harmonic_mean": 1.8}, "hole": {"density_of_states": 2.5, "harmonic_mean": 1.7}}}, "notes_on_the_results": {"notes_with_values_in_HSE06_unless_they_name_another_method": ["In the search for starts Sr_Hf–Ta_Hf(-3) had another spin within 0.1 eV, so its spin is undecided.", "At the other charge's structure Sr_Hf–Ta_Hf(-3) has a lower electronic state than the one whose values are given: by 0.36 eV in HSE06 (net spin 2 μB), 0.51 eV in DD-r²SCAN (net spin 2 μB), 0.50 eV in HISS (net spin 2 μB) and 0.25 eV in r²SCAN (net spin 2 μB).", "In the search for starts this pair at -3 lay above its separated parts at every Fermi level, so there it isn't bound, and would last only while they can't move.", "In HSE06, DD-r²SCAN, HISS and r²SCAN an atom moves by over 0.6 Å, so one straight vibration describes the change only roughly.", "In r²SCAN the relaxation energy of Sr_Hf–Ta_Hf(-3) is from a calculated point that the curves leave out, where the carrier has partly spread. The extended curve passes above it, at 0.99 eV, since the spreading lowers that point and the extension can overshoot."]}, "run_times": ["HSE06 relaxation and search for lower electronic states in our DFT code, 3 runs (144 atoms): 44 to 78 s each on one H100.", "HSE06 in our DFT code: both charges' relaxations, the points of both curves, and the searches for lower electronic states (144 atoms): 325 s on one H100.", "HSE06 relaxation of the perfect supercell, and band edges in the primitive cell, in our DFT code (144 atoms): 24 s on one H200.", "HSE06 electron–phonon couplings with the band edges in our DFT code (144 atoms): 72 s on one H100.", "DD-r²SCAN in our DFT code: both charges' relaxations, the points of both curves, and the searches for lower electronic states (144 atoms): 422 s on one H100.", "DD-r²SCAN relaxation of the perfect supercell, and band edges in the primitive cell, in our DFT code (144 atoms): 24 s on one H200.", "HISS in our DFT code: both charges' relaxations, the points of both curves, and the searches for lower electronic states (144 atoms): 549 s on one H100.", "HISS relaxation of the perfect supercell, and band edges in the primitive cell, in our DFT code (144 atoms): 34 s on one H200.", "r²SCAN in our DFT code: both charges' relaxations, the points of both curves, and the searches for lower electronic states (144 atoms): 1,341 s on 32 vCPUs (Intel Xeon 6975P-C).", "r²SCAN relaxation of the perfect supercell, and band edges in the primitive cell, in our DFT code (144 atoms): 17 s on 32 vCPUs (AMD EPYC)."]}